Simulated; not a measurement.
{"material": "amorphous Zn₀.₇Ti₀.₃O₁.₁₁N₀.₁₂ on monolayer MoTe₂", "family": "amorphous insulators on monolayer channels", "design": {"channel": "MoTe2", "host": "Zn", "guest": "Ti", "share": 0.3, "nitrogen": 0.1}, "what": "one cell of amorphous Zn₀.₇Ti₀.₃O₁.₁₁N₀.₁₂", "formula": "Ti17Zn40N8O62", "method": "Quenched from the melt with the learned potential PET-MAD, which also gave the vibrations, and relaxed with its cell in r²SCAN (our DFT code). The gap with vibrations is from one snapshot, so its difference from the gap at rest is noisy. A gap is at Γ. It passes over one filled level for every 20 anions, and up to as many empty ones that are spread over fewer than ten atoms. The optical permittivity is from r²SCAN in VASP.", "check_against_measurements": {"summary": "This method failed its check, against 20 barriers for holes by photoemission on MoS₂ and WS₂ of one or more layers. A change of insulator was 1.31 eV off (root mean square), where 0.5 was allowed and predicting no change gives 1.28. The values were 1.0 eV off, and the worst, one each of TiO₂ and ZnO, 2.5 eV. Three changes of channel on silica were 0.95 eV off, against 0.57. Six conduction edges by internal photoemission were from 0.4 eV too low to 1.4 eV too high. These figures are from before hydrogen was tethered to the anions in the melt. The channel's gap, which the barrier for electrons subtracts, is unchecked, as are the density, the permittivity and the bonds.", "properties": {}}, "caveats": ["By our own rule, a cell is partly crystallised if its cations' strongest Bragg peak is over half a perfect crystal's. Glassy ones have 0.15 to 0.4 of it, and some lie between.", "The hybrid's gaps of these glasses can miss those of real films by about 2 eV either way. Silica's is 9.9 eV against a measured 8.9 (Afanas'ev and Stesmans, 2000)."], "quench_ps": 15.6, "partly_crystallised": false, "density_g_cm3": 4.604, "optical_permittivity_zz": 4.376, "gap_ev": {"r2scan": 2.394, "hse06": 3.506, "dielectric_dependent_pbe0": 4.047, "dielectric_dependent_pbe0_with_vibrations": 3.758}, "cations": {"Ti": {"anions_around": 4.941, "median_bond_angstrom": 1.902}, "Zn": {"anions_around": 3.95, "median_bond_angstrom": 1.99}}, "largest_force_left_ev_angstrom": 0.033, "structure_from_learned_potential": {"lattice_angstrom": [[11.78, 0.0, 0.0], [0.0, 11.78, 0.0], [0.0, 0.0, 11.78]], "sites_fractional": [["Zn", 0.9739, 0.7618, 0.4208], ["O", 0.9321, 0.1524, 0.5371], ["Zn", 0.9192, 0.4115, 0.725], ["O", 0.8351, 0.5238, 0.4002], ["Zn", 0.497, 0.7804, 0.9281], ["Zn", 0.2929, 0.4473, 0.2355], ["Zn", 0.3983, 0.7694, 0.1774], ["Ti", 0.519, 0.5374, 0.0449], ["Ti", 0.5074, 0.9992, 0.1313], ["O", 0.6281, 0.6496, 0.4917], ["O", 0.4426, 0.4871, 0.9193], ["O", 0.7848, 0.3462, 0.6473], ["Zn", 0.2741, 0.1079, 0.532], ["Ti", 0.7596, 0.8224, 0.8036], ["O", 0.6764, 0.275, 0.9888], ["Ti", 0.6271, 0.2194, 0.8536], ["O", 0.3594, 0.7564, 0.3463], ["Zn", 0.4855, 0.7308, 0.4468], ["N", 0.0142, 0.6287, 0.0433], ["Ti", 0.6087, 0.0149, 0.4893], ["O", 0.7139, 0.7961, 0.6438], ["O", 0.6542, 0.9482, 0.1636], ["O", 0.9435, 0.7166, 0.5828], ["Zn", 0.7681, 0.4685, 0.244], ["O", 0.4909, 0.9415, 0.9945], ["O", 0.7582, 0.9978, 0.5241], ["Ti", 0.1772, 0.6411, 0.0486], ["O", 0.5108, 0.002, 0.6279], ["O", 0.8056, 0.7824, 0.4279], ["O", 0.9707, 0.073, 0.9449], ["O", 0.9849, 0.9183, 0.4912], ["Ti", 0.0471, 0.2048, 0.6315], ["Zn", 0.1837, 0.4138, 0.5818], ["O", 0.1513, 0.0714, 0.1035], ["O", 0.8729, 0.9175, 0.7178], ["O", 0.0581, 0.3123, 0.0155], ["Ti", 0.6392, 0.2584, 0.4003], ["Zn", 0.3944, 0.8706, 0.6483], ["O", 0.3596, 0.1908, 0.6618], ["O", 0.5617, 0.3154, 0.7476], ["N", 0.5054, 0.6986, 0.0762], ["O", 0.5371, 0.8932, 0.4284], ["Zn", 0.8589, 0.0508, 0.8226], ["O", 0.238, 0.7417, 0.1465], ["Zn", 0.7827, 0.4073, 0.0073], ["Zn", 0.3736, 0.9246, 0.3922], ["O", 0.859, 0.7269, 0.8682], ["O", 0.1501, 0.7845, 0.6848], ["Zn", 0.127, 0.92, 0.5866], ["O", 0.1671, 0.5895, 0.5415], ["Zn", 0.3068, 0.4318, 0.9945], ["O", 0.9201, 0.8717, 0.0989], ["Zn", 0.129, 0.0078, 0.9473], ["O", 0.5992, 0.4125, 0.4612], ["Zn", 0.3282, 0.6019, 0.6018], ["Zn", 0.7412, 0.0499, 0.2567], ["Zn", 0.9822, 0.7954, 0.9646], ["O", 0.0139, 0.3776, 0.5948], ["O", 0.7887, 0.2707, 0.4462], ["O", 0.1811, 0.2647, 0.5017], ["O", 0.3316, 0.0872, 0.3728], ["N", 0.6163, 0.1833, 0.5534], ["O", 0.1101, 0.0947, 0.3435], ["Zn", 0.0361, 0.4558, 0.0934], ["Zn", 0.915, 0.3881, 0.4577], ["N", 0.2084, 0.4939, 0.1081], ["O", 0.8812, 0.4058, 0.1415], ["Zn", 0.1876, 0.233, 0.0738], ["Zn", 0.9543, 0.0565, 0.3948], ["O", 0.2401, 0.6358, 0.9046], ["N", 0.8896, 0.0977, 0.2447], ["O", 0.4923, 0.2967, 0.3318], ["Zn", 0.7701, 0.9095, 0.0596], ["Zn", 0.6408, 0.4119, 0.6155], ["O", 0.4871, 0.153, 0.1326], ["Ti", 0.0703, 0.6603, 0.6414], ["Zn", 0.233, 0.7893, 0.8312], ["Zn", 0.8817, 0.2607, 0.2285], ["N", 0.3068, 0.4597, 0.687], ["O", 0.1321, 0.0793, 0.6304], ["O", 0.2886, 0.9343, 0.5399], ["O", 0.7406, 0.9378, 0.9038], ["Zn", 0.0067, 0.2304, 0.8924], ["O", 0.3751, 0.5085, 0.3612], ["O", 0.5026, 0.1272, 0.8377], ["Ti", 0.5126, 0.4552, 0.3322], ["Zn", 0.4509, 0.443, 0.7612], ["O", 0.1394, 0.2685, 0.7675], ["Ti", 0.7451, 0.646, 0.3797], ["Zn", 0.3937, 0.1914, 0.2666], ["O", 0.7007, 0.3101, 0.2491], ["O", 0.2464, 0.2793, 0.2349], ["O", 0.7933, 0.6814, 0.2229], ["Zn", 0.207, 0.5242, 0.7944], ["O", 0.9325, 0.2014, 0.7454], ["N", 0.6729, 0.5345, 0.0193], ["O", 0.3846, 0.8486, 0.8151], ["O", 0.7215, 0.1425, 0.7585], ["O", 0.8401, 0.4661, 0.8569], ["O", 0.6218, 0.7314, 0.8214], ["O", 0.6249, 0.5639, 0.2817], ["O", 0.0115, 0.3246, 0.3328], ["O", 0.0542, 0.7065, 0.3015], ["Ti", 0.2742, 0.2134, 0.8051], ["Ti", 0.1392, 0.2432, 0.3523], ["Ti", 0.5094, 0.1509, 0.6707], ["O", 0.6188, 0.0992, 0.3515], ["Zn", 0.5839, 0.2888, 0.132], ["O", 0.0456, 0.5596, 0.7633], ["Zn", 0.3982, 0.001, 0.877], ["O", 0.2522, 0.0711, 0.8558], ["O", 0.3005, 0.2788, 0.9442], ["N", 0.4431, 0.7145, 0.6118], ["O", 0.4802, 0.4291, 0.1574], ["O", 0.1267, 0.8499, 0.9341], ["Ti", 0.7872, 0.2002, 0.6011], ["Ti", 0.8434, 0.8697, 0.5697], ["O", 0.6026, 0.5382, 0.7136], ["Zn", 0.9471, 0.5824, 0.9009], ["Ti", 0.5932, 0.6846, 0.6475], ["Zn", 0.9754, 0.0392, 0.1173], ["Zn", 0.6629, 0.6733, 0.1315], ["Zn", 0.6898, 0.5685, 0.8583], ["Zn", 0.232, 0.0294, 0.2383], ["Zn", 0.2095, 0.7131, 0.3127], ["Zn", 0.9473, 0.7135, 0.1747], ["O", 0.3837, 0.9403, 0.2076]]}, "structure_after_r2scan": {"lattice_angstrom": [[11.589, 0.002, 0.053], [0.002, 12.114, 0.163], [0.053, 0.163, 11.649]], "sites_fractional": [["Zn", 0.9778, 0.776, 0.4148], ["O", 0.9301, 0.1552, 0.5348], ["Zn", 0.9284, 0.4287, 0.7203], ["O", 0.8401, 0.5252, 0.3953], ["Zn", 0.4979, 0.7798, 0.931], ["Zn", 0.2934, 0.437, 0.2265], ["Zn", 0.3932, 0.7632, 0.1823], ["Ti", 0.511, 0.5355, 0.0419], ["Ti", 0.5027, 0.9972, 0.133], ["O", 0.6323, 0.6497, 0.4908], ["O", 0.4365, 0.4818, 0.916], ["O", 0.7891, 0.3548, 0.6579], ["Zn", 0.2782, 0.1018, 0.5325], ["Ti", 0.7604, 0.824, 0.8041], ["O", 0.6744, 0.2807, 0.9907], ["Ti", 0.618, 0.2263, 0.8592], ["O", 0.3641, 0.756, 0.3531], ["Zn", 0.4982, 0.7394, 0.4452], ["N", 0.013, 0.6295, 0.0431], ["Ti", 0.6102, 0.017, 0.4855], ["O", 0.7111, 0.7996, 0.6419], ["O", 0.649, 0.9493, 0.1731], ["O", 0.9436, 0.7278, 0.587], ["Zn", 0.7657, 0.4624, 0.2503], ["O", 0.4984, 0.9393, 0.9959], ["O", 0.7618, 0.9887, 0.499], ["Ti", 0.1778, 0.6301, 0.0535], ["O", 0.5164, 0.0013, 0.6308], ["O", 0.8083, 0.7782, 0.4259], ["O", 0.9674, 0.0715, 0.9423], ["O", 0.9875, 0.921, 0.4874], ["Ti", 0.05, 0.198, 0.6279], ["Zn", 0.1945, 0.3864, 0.6046], ["O", 0.1467, 0.0713, 0.1046], ["O", 0.8648, 0.9247, 0.7124], ["O", 0.0498, 0.3069, 0.0086], ["Ti", 0.6375, 0.2635, 0.4076], ["Zn", 0.4002, 0.8698, 0.6487], ["O", 0.3658, 0.1855, 0.6552], ["O", 0.5581, 0.3187, 0.7485], ["N", 0.4983, 0.6932, 0.0762], ["O", 0.5386, 0.8998, 0.4264], ["Zn", 0.8515, 0.048, 0.8235], ["O", 0.2385, 0.7075, 0.1658], ["Zn", 0.7817, 0.4108, 0.0044], ["Zn", 0.3705, 0.9196, 0.3907], ["O", 0.8679, 0.7346, 0.8644], ["O", 0.146, 0.7924, 0.6948], ["Zn", 0.1262, 0.9205, 0.5871], ["O", 0.1759, 0.64, 0.5151], ["Zn", 0.3008, 0.415, 0.9853], ["O", 0.9201, 0.872, 0.1024], ["Zn", 0.1258, 0.006, 0.9504], ["O", 0.5908, 0.4102, 0.4672], ["Zn", 0.3278, 0.6119, 0.5839], ["Zn", 0.733, 0.0581, 0.2555], ["Zn", 0.986, 0.796, 0.9701], ["O", 0.0207, 0.3772, 0.5937], ["O", 0.7897, 0.2861, 0.4534], ["O", 0.1832, 0.2567, 0.5039], ["O", 0.3335, 0.0815, 0.3713], ["N", 0.6268, 0.1822, 0.5583], ["O", 0.1076, 0.0982, 0.3454], ["Zn", 0.0335, 0.4482, 0.0895], ["Zn", 0.9249, 0.3942, 0.4534], ["N", 0.2029, 0.4784, 0.0974], ["O", 0.8784, 0.4062, 0.141], ["Zn", 0.1791, 0.2282, 0.0732], ["Zn", 0.9465, 0.059, 0.3941], ["O", 0.2435, 0.6434, 0.9066], ["N", 0.8848, 0.1027, 0.2415], ["O", 0.4875, 0.299, 0.3369], ["Zn", 0.765, 0.9034, 0.0691], ["Zn", 0.6449, 0.4182, 0.6178], ["O", 0.4897, 0.1491, 0.1327], ["Ti", 0.0766, 0.6746, 0.6347], ["Zn", 0.2346, 0.7953, 0.8384], ["Zn", 0.8812, 0.2607, 0.2248], ["N", 0.3075, 0.4746, 0.6758], ["O", 0.1302, 0.074, 0.6309], ["O", 0.2905, 0.9339, 0.5425], ["O", 0.7392, 0.931, 0.9081], ["Zn", 0.0001, 0.2263, 0.8873], ["O", 0.3642, 0.5067, 0.3553], ["O", 0.4897, 0.1342, 0.842], ["Ti", 0.5063, 0.4544, 0.334], ["Zn", 0.4513, 0.4478, 0.7537], ["O", 0.1505, 0.2621, 0.7554], ["Ti", 0.7503, 0.6476, 0.3762], ["Zn", 0.3998, 0.1882, 0.2699], ["O", 0.6989, 0.3096, 0.2528], ["O", 0.2482, 0.2724, 0.2316], ["O", 0.7861, 0.69, 0.2192], ["Zn", 0.22, 0.542, 0.7923], ["O", 0.929, 0.1962, 0.7414], ["N", 0.6675, 0.5314, 0.0191], ["O", 0.3896, 0.8509, 0.8172], ["O", 0.7124, 0.148, 0.7666], ["O", 0.8444, 0.4777, 0.8539], ["O", 0.6256, 0.727, 0.8233], ["O", 0.6242, 0.5557, 0.282], ["O", 0.0131, 0.3232, 0.3281], ["O", 0.0515, 0.7021, 0.3046], ["Ti", 0.2835, 0.2001, 0.8046], ["Ti", 0.14, 0.2408, 0.3523], ["Ti", 0.5179, 0.1443, 0.6733], ["O", 0.6117, 0.1103, 0.3537], ["Zn", 0.5812, 0.2883, 0.1355], ["O", 0.0523, 0.5648, 0.7522], ["Zn", 0.4016, 0.9968, 0.8795], ["O", 0.2517, 0.0626, 0.8531], ["O", 0.2994, 0.2662, 0.9437], ["N", 0.447, 0.7186, 0.6133], ["O", 0.4748, 0.4267, 0.1576], ["O", 0.1342, 0.8525, 0.9491], ["Ti", 0.793, 0.2156, 0.608], ["Ti", 0.841, 0.8691, 0.5663], ["O", 0.6027, 0.5395, 0.7139], ["Zn", 0.953, 0.5914, 0.8951], ["Ti", 0.5955, 0.6849, 0.6495], ["Zn", 0.9688, 0.0369, 0.1171], ["Zn", 0.657, 0.6644, 0.1299], ["Zn", 0.6912, 0.5694, 0.8578], ["Zn", 0.2298, 0.0315, 0.2401], ["Zn", 0.211, 0.687, 0.3424], ["Zn", 0.9486, 0.7094, 0.1767], ["O", 0.3737, 0.9344, 0.204]]}, "run_times": ["r²SCAN and HSE06 on the channel in our DFT code, 2 runs (3 to 12 atoms): 17 to 235 s each on 16 vCPUs (AMD EPYC, Intel Xeon).", "melt, quench and vibrations of the glass with PET-MAD, 6 runs (127 atoms): 1,674 to 3,552 s each on 4 vCPUs (AMD EPYC, Intel Xeon).", "r²SCAN relaxation of the glass in our DFT code, 6 runs (127 atoms): 300 to 844 s each on 16 vCPUs (AMD EPYC, Intel Xeon).", "levels of the glass in our DFT code, once with HSE06 and twice with dielectric-dependent PBE0, 6 runs (127 atoms): 489 to 1,199 s each on 16 vCPUs (AMD EPYC, Intel Xeon).", "melt and quench of the film with PET-MAD, 16 runs (184 atoms): 2,825 to 3,711 s each on 4 vCPUs (AMD EPYC).", "relaxation of the sheet on the film with PET-MAD and D3, 16 runs (220 atoms): 609 to 1,200 s each on 4 vCPUs (AMD EPYC).", "r²SCAN+rVV10 relaxation of the stack in our DFT code, 16 runs (220 atoms): 137 to 630 s each on 16 vCPUs (AMD EPYC, Intel Xeon)."]}